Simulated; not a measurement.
{"formula": "AgZnIn", "space_group": "P3m1", "property": "electric field gradients and quadrupole couplings", "method": {"name": "r²SCAN", "program": "dft", "known_error": "In our tests on 74 crystals, 83 quadrupole couplings of various elements lay typically 10% from the measured ones, and within 25% four times in five, though small ones can be far off."}, "notes": ["The gradients are for atoms at rest. Vzz is the tensor's principal value of largest size. A coupling is the size of eQVzz/h, for the isotope's tabulated quadrupole moment Q (Stone, IAEA, INDC(NDS)-0833, 2021).", "Spin–orbit coupling is left out, which can move the gradients at and beside In. In our tests it moved some heavy elements' by next to nothing, and Bi's in Bi₂Se₃ by over half."], "caution": "Some of these results are doubtful; see the notes after them.", "structure": {"cell": {"a": 3.131, "c": 6.725}, "sites": [["Ag", "1a", 0, 0, 0], ["Zn", "1b", "1/3", "2/3", 0.2996], ["In", "1c", "2/3", "1/3", 0.6448]], "relaxed_in": "r²SCAN", "starting_structure": "a guess, made by putting other elements into a known structure and scaling its cell"}, "values": {"sites": {"Ag": {"Vzz_1e21_V_per_m2": -1.7, "asymmetry": 0.0}, "Zn": {"Vzz_1e21_V_per_m2": -3.36, "asymmetry": 0.0, "isotope": "67Zn", "quadrupole_coupling_size_MHz": 9.91, "highest_NQR_line_MHz": 2.97}, "In": {"Vzz_1e21_V_per_m2": -6.7, "asymmetry": 0.0, "Vzz_axis": "along c", "isotope": "115In", "quadrupole_coupling_size_MHz": 125, "highest_NQR_line_MHz": 20.8}}}, "ground_state": {"method": "r²SCAN", "program": "dft", "energy_above_hull_meV_per_atom": 127, "magnetic_order": "none"}, "notes_on_the_results": {"notes": ["By Löwdin's projections, In's p orbital along the axis of Vzz holds 1.04 electrons, and the two across it 0.69 each on average. These counts move charge from anions to cations, so they compare only between sites with like neighbours, and to about 0.03 electron. In our tests such counts followed large changes of a gradient, but not always those of about 10%.", "At Ag and Zn, a coarser mesh of k-points may change the gradient by up to a quarter, or by 0.04 × 10²¹ V/m² where it is small."]}, "run_times": {"this_property": ["r²SCAN single point with electric field gradients (3 atoms, 19,773 k-points): 45 s on 16 vCPUs (Intel Xeon).", "r²SCAN single point with electric field gradients (3 atoms, 7,056 k-points): 52 s on 4 vCPUs (Intel Xeon).", "r²SCAN single point (3 atoms, 4,410 k-points): 38 s on 4 vCPUs (Intel Xeon).", "Together these used 18 vCPU-minutes."]}}